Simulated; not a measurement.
{"formula": "BaCu2GeSe4", "space_group": "I222", "property": "orbital make-up of the electronic states", "method": {"name": "r²SCAN+rVV10, with Löwdin's projections of the states", "program": "our DFT code", "known_error": "In our tests on 61 crystals, our DFT code and VASP agreed within 0.05 eV on a centre and 1 point on a share nine times in ten, but another choice of orbitals often changes a share by 10 to 60% of itself, and typically moves a centre by 0.1 eV, or by 0.3 for an early metal's d and 0.7 for a metal's p."}, "notes": ["Our DFT code projects the states on free atoms' orbitals, made orthogonal by Löwdin's method, and our own script averages over energy, so counts and shares are approximate.", "A shell's centre is the mean energy of the middle 80% of its filled states, over all its element's atoms, and its marks are the means around their 10% and 90% points. Its count includes its share of the bonds, so a formally empty shell has one too.", "Energies are from the valence-band top, and states are counted down to −12 eV, or −17 for Ba 5p, Ge 4s, Ge 4p and Se 4p. A shell may have gaps between its marks, so its centre is a mean and needn't be a level. Weight in a distant band can pull a mark far out, and the centre too.", "The shares of the highest filled and the lowest empty state are means over any states that are degenerate with them. Those within 0.3 eV can differ, since a flatter band nearby can outweigh that state.", "The rest of the states lies in shells that aren't named, such as most elements' outer s, or in no orbital, as between the atoms. Most metals' empty p shells aren't projected on, so their neighbours' counts and shares take in part of that weight.", "The empty d shell of Ba is projected on for the shares, and not for the counts.", "The d shell of Ba is wide enough to take in part of the neighbours' states, so its weight in the filled states can be too high.", "These states are calculated without spin–orbit coupling, which would split Ba 5p and Se 4p.", "The remaining notes are on the crystal's structure and ground state.", "r²SCAN+rVV10 puts Cu's and Ag's filled d levels too high, so such a compound's gap is typically 0.6 to 1.1 eV too narrow, and can close."], "caution": "The crystal's structure or ground state is in some doubt; see the notes after the results.", "values": {"filled_shells": {"Ba 5p": {"electrons_per_atom": 6.0, "centre_eV": -13.58, "lower_mark_eV": -14.3, "upper_mark_eV": -13.1}, "Cu 3d": {"electrons_per_atom": 9.8, "centre_eV": -2.2, "lower_mark_eV": -3.6, "upper_mark_eV": -1.4}, "Ge 4s": {"electrons_per_atom": 1.3, "centre_eV": -10.51, "lower_mark_eV": -15.2, "upper_mark_eV": -7.3}, "Ge 4p": {"electrons_per_atom": 2.3, "centre_eV": null, "lower_mark_eV": null, "upper_mark_eV": -3.2}, "Se 4p": {"electrons_per_atom": 4.8, "centre_eV": -3.56, "lower_mark_eV": -6.1, "upper_mark_eV": -1.6}}, "shares_within_0.3_eV_of_the_valence_band_top_percent": {"Cu 3d": 44, "Se 4p": 42, "Ge 4p": 1, "Ba 5d": 1, "the rest": 13}, "shares_within_0.3_eV_of_the_conduction_band_bottom_percent": {"Se 4p": 38, "Ge 4s": 27, "Ba 5d": 19, "Cu 3d": 6, "Ge 4p": 1, "the rest": 9}, "shares_of_the_highest_filled_state_percent": {"Se 4p": 45, "Cu 3d": 43, "the rest": 12}, "shares_of_the_lowest_empty_state_percent": {"Se 4p": 35, "Ge 4s": 28, "Ba 5d": 22, "Cu 3d": 6, "the rest": 9}}, "structure": {"cell": {"a": 6.514, "b": 7.543, "c": 8.254}, "sites": [["Ba", "2a", 0, 0, 0], ["Cu", "4j", 0, 0.5, 0.1586], ["Ge", "2c", 0, 0, 0.5], ["Se", "8k", 0.2133, 0.1788, 0.6665]], "relaxed_in": "r²SCAN+rVV10", "starting_structure": "a calculated one from the Alexandria database"}, "ground_state": {"method": "r²SCAN+rVV10", "program": "our DFT code", "energy_above_hull_meV_per_atom": 51, "magnetic_order": "none"}, "notes_on_the_results": {"notes": ["Part of Ge 4p lies far down, among the s bands, which pull its lower mark down to −14.1 eV, and can pull its centre too, which comes out at −6.76 eV, so neither is given as a value.", "The highest energy at which Ba 5p holds most of the states is −12.89 eV, and the next band begins 3.95 eV above that.", "The remaining notes are on the crystal's structure and ground state.", "Another structure of this formula, one from the Materials Project in space group P3_121, lies 40 meV per atom below the crystal."]}, "run_times": {"this_property": ["Our DFT code, r²SCAN+rVV10 single point with density of states, 2 runs (8 atoms, 6×6×6 k-mesh, 11×11×11 k-mesh for the density of states): 38 to 42 s each on 16 vCPUs (AMD EPYC).", "Of these, the runs added for the analysis of the shells (methods run: r²SCAN+rVV10) used 11 vCPU-minutes.", "Of these, the runs added for the analysis of the band edges (methods run: r²SCAN+rVV10) used 10 vCPU-minutes.", "A calculation may also rest on runs that weren't added for it."]}}